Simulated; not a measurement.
{"formula": "Cu5GaSi", "space_group": "Cmcm", "property": "plasma frequency and Fermi velocity", "method": {"name": "r²SCAN", "program": "The DFT code and BoltzTraP2 26.3.1", "known_error": "In our tests on 28 metals, its plasma frequencies missed the measured ones by 13% in the median and were mostly too high, most of all in the magnets Fe and FeSn, at 1.7 and 2.6 times the measured."}, "notes": ["BoltzTraP2 interpolated the bands from 1446 irreducible k-points. The sums over the Fermi surface are at 300 K, without spin–orbit coupling. The plasma frequency is Drude's, unscreened. All electrons are taken to have one mean free path λ, which isn't calculated. Correlations that make electrons heavier are left out."], "structure": {"cell": {"a": 6.681, "b": 5.331, "c": 9.832}, "sites": [["Cu", "4c", 0, 0.0691, 0.25], ["Cu", "16h", 0.2072, 0.3493, 0.1098], ["Ga", "4c", 0, 0.6293, 0.25], ["Si", "4a", 0, 0, 0]], "relaxed_in": "r²SCAN", "starting_structure": "a calculated one from the Alexandria database"}, "values": {"plasma_frequency_eV": 5.73, "rms_fermi_velocity_1e5_m_per_s": 7.9, "resistivity_times_mean_free_path_1e-16_ohm_m2": 12.6, "lowest_plasma_frequency_eV": 5.26, "highest_plasma_frequency_eV": 5.98, "resistivity_times_mean_free_path_along_best_axis_1e-16_ohm_m2": 11.5, "resistivity_times_mean_free_path_along_worst_axis_1e-16_ohm_m2": 14.6}, "ground_state": {"method": "r²SCAN", "program": "dft", "energy_above_hull_meV_per_atom": 74, "magnetic_order": "none"}, "notes_on_the_results": {"notes": ["The plasma frequency is 5.98 eV along a, 5.91 along b and 5.26 along c, with a root mean square of 5.73. On their own k-mesh, these sums have 0.25 states per eV and atom at the Fermi level.", "The resistivity times λ is 11.5 × 10⁻¹⁶ Ω m² along a, 12.1 along b and 14.6 along c, with a harmonic mean of 12.6."]}, "run_times": {"this_property": ["r²SCAN single point with band energies, 9 runs (14 atoms, 256 k-points): from 16 s (bands at 100 k-points) to 47 s (bands at 532 k-points) on 16 vCPUs (Intel Xeon), summing to 4.9 min.", "BoltzTraP2, band interpolation and Boltzmann transport, 4 runs (14 atoms): from 10 s (7 bands, 219 irreducible k-points) to 16 s (7 bands, 1,446 irreducible k-points) on 4 vCPUs (Intel Xeon), summing to 50 s.", "Together these used 82 vCPU-minutes."]}}